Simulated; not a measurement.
{"formula": "MgNiPt2O6", "space_group": "Cmmm", "property": "band gap under pressure", "method": {"name": "r²SCAN+U (U = 2.4 eV on Ni), from cells of slightly less and more volume with the shape and atoms relaxed, at 0 K", "program": "dft", "known_error": "In our tests of r²SCAN on nine mostly stiff crystals without moments, the gap's dE/d ln V was on average 1.0 eV from the measured one and its dE/dP 7 meV per GPa, though a soft crystal's error per GPa can be many times that."}, "notes": ["The slopes leave out spin–orbit coupling, which can change them.", "The remaining notes are on the crystal's structure and ground state.", "In a compound of low-spin Fe, Co or Ni without moments, the gap in r²SCAN+U can be too wide as well as too narrow."], "structure": {"cell": {"a": 6.905, "b": 9.739, "c": 3.148}, "sites": [["Mg", "2a", 0, 0, 0], ["Ni", "2b", 0.5, 0, 0], ["Pt", "4f", 0.25, 0.25, 0.5], ["O", "4j", 0, 0.1436, 0.5], ["O", "8p", 0.1988, 0.3744, 0]], "relaxed_in": "r²SCAN+U (U = 2.4 eV on Ni)", "starting_structure": "a calculated one, made by putting other elements into a structure from the Materials Project or the Crystallography Open Database and relaxing it with the learned potential PET-OMat"}, "values": {"gap_slope_with_pressure_meV_per_GPa": 12.8, "gap_slope_with_log_volume_eV": -2.77, "least_direct_gap_slope_with_log_volume_eV": -3.49, "hydrostatic_bulk_modulus_GPa": 217}, "ground_state": {"method": "r²SCAN+U", "program": "dft", "energy_above_hull_meV_per_atom": 16, "band_gap_eV": 1.53, "band_gap_with_spin_orbit_eV": 1.56, "magnetic_order": "none"}, "notes_on_the_results": {"notes": ["With 2% less and more volume (steps of 0.02 in ln V), and the shape and atoms relaxed, the pressure changes by +4.53 and −4.15 GPa, which is a bulk modulus of 217 GPa. Each 1% of volume changes a by 0.40%, b by 0.26% and c by 0.34%.", "The r²SCAN+U gap changes by +56 meV when squeezed and by −55 meV when stretched, so dE/d ln V is −2.77 eV and dE/dP is 12.8 meV per GPa.", "The least direct gap changes by +71 meV when squeezed and by −68 meV when stretched, so its dE/d ln V is −3.49 eV and its dE/dP is 16.1 meV per GPa."]}, "run_times": {"this_property": ["r²SCAN+U relaxation in a fixed cell, 6 runs (10 atoms, 384 k-points): from 8 s (1 step) to 11 s (3 steps) on 16 vCPUs (AMD EPYC), summing to 57 s.", "r²SCAN+U single point with band energies, 3 runs (10 atoms, 384 k-points, bands at 60 k-points): 14 to 18 s each on 4 vCPUs (AMD EPYC), summing to 50 s.", "Together these used 19 vCPU-minutes."]}}